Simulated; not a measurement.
{"formula": "Sr2Ir2Cu", "space_group": "Immm", "property": "plasma frequency and Fermi velocity", "method": {"name": "r²SCAN", "program": "The DFT code and BoltzTraP2 26.3.1", "known_error": "In our tests on 28 metals, its plasma frequencies missed the measured ones by 13% in the median and were mostly too high, most of all in the magnets Fe and FeSn, at 1.7 and 2.6 times the measured."}, "notes": ["BoltzTraP2 interpolated the bands from 308 irreducible k-points. The sums over the Fermi surface are at 300 K, without spin–orbit coupling. The plasma frequency is Drude's, unscreened. All electrons are taken to have one mean free path λ, which isn't calculated. Correlations that make electrons heavier are left out."], "values": {"plasma_frequency_eV": 3.97, "rms_fermi_velocity_1e5_m_per_s": 7.0, "resistivity_times_mean_free_path_1e-16_ohm_m2": 22.9, "lowest_plasma_frequency_eV": 1.76, "highest_plasma_frequency_eV": 6.32, "resistivity_times_mean_free_path_along_best_axis_1e-16_ohm_m2": 9.36, "resistivity_times_mean_free_path_along_worst_axis_1e-16_ohm_m2": 91.8}, "structure": {"cell": {"a": 4.583, "b": 5.055, "c": 9.634}, "sites": [["Sr", "4i", 0, 0, 0.3093], ["Ir", "4g", 0, 0.255, 0], ["Cu", "2b", 0, 0.5, 0.5]], "relaxed_in": "r²SCAN", "starting_structure": "a calculated one from the Alexandria database"}, "ground_state": {"method": "r²SCAN", "program": "dft", "energy_above_hull_meV_per_atom": 15, "magnetic_order": "none"}, "notes_on_the_results": {"notes": ["The plasma frequency is 6.32 eV along b, 2.03 along a and 1.76 along c, with a root mean square of 3.97. On their own k-mesh, these sums have 0.27 states per eV and atom at the Fermi level.", "The resistivity times λ is 9.36 × 10⁻¹⁶ Ω m² along b, 75.2 along a and 91.8 along c, with a harmonic mean of 22.9."]}, "run_times": {"this_property": ["r²SCAN single point with band energies, 3 runs (5 atoms, 432 k-points): from 21 s (bands at 129 k-points) to 36 s (bands at 308 k-points) on 4 vCPUs (AMD EPYC), summing to 82 s.", "BoltzTraP2, band interpolation and Boltzmann transport, 2 runs (5 atoms, 5 bands): 5 s (129 irreducible k-points) and 6 s (308 irreducible k-points) on 4 vCPUs (AMD EPYC).", "Together these used 6.2 vCPU-minutes."]}}